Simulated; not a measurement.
{"property": "capture of carriers at a defect's level", "host": "wurtzite AlN", "formula": "AlN", "space_group": "P6_3mc", "defect": "Hf on a site of Al next to a vacancy of Al", "symbol": "Hf_Al–v_Al", "level": "(-1/-2)", "series": ["Capture at the levels of Hf_Al–v_Al in wurtzite AlN", "Capture at the (-1/-2) level of Hf_Al in wurtzite AlN, alone and with a neighbouring defect", "Capture at the (-1/-2) level of v_Al in wurtzite AlN, alone and with a neighbouring defect"], "method": "Every value is calculated by DFT, and not measured, in our plane-wave PAW DFT code. Each is under its method's name: the screened hybrid HSE06; DD-r²SCAN, which is r²SCAN with a share of 1/ε∞ = 0.236 of unscreened exact exchange; the middle-range hybrid HISS; or plain r²SCAN, whose gap is too narrow. The cell has 160 sites, on r²SCAN's lattice, with one mean-value k-point and smooth cutoffs centred on 480 eV (HSE06 and HISS) and 510 eV (DD-r²SCAN and r²SCAN). Each charge's start came from a search of many sites, shapes and spins in r²SCAN and HSE06, on an earlier build. HSE06 relaxed those starts. To find two states that a downhill path joins, one charge's structure is then given the other charge and relaxed. Each method relaxed both states at those spins, and followed each along the line through the minima, with closed shells kept unpolarised. Lower electronic states were searched for at both minima's structures, and not at the other points. The points take a looser SCF tolerance than the default, which moved a test's energy by under 0.2 meV. Where the carrier leaves its orbital on the defect, the difference of the two curves is extended as a straight line. Levels have Kumagai and Oba's correction (Phys. Rev. B 89, 195205), and count from that method's own band edges. The ions beyond the cell are added, as a second vibration that a point charge displaces, to the relaxation energies, Huang–Rhys factors, light, barriers and cross-sections. Cross-sections follow Alkauskas, Yan and Van de Walle (Phys. Rev. B 90, 075202), on each method's anharmonic curves. All take HSE06's electron–phonon coupling with the bands within 26 meV of the edge, uncorrected for the cell's charge, and a point charge's Sommerfeld factor at HSE06's harmonic mean mass. That analysis is by our own code. There is no spin–orbit coupling, dispersion term, vibrational entropy or narrowing of the gap by vibrations.", "lab_check": {"result": "This kind missed most of the marks that were set before it was compared with measurements. Only its levels passed. The figures are HSE06's, mostly for Si, Ge and GaN, and no gate oxide or silicon nitride was checked.", "levels": "Passed in HSE06 and DD-r²SCAN, and missed in the other two. 55 of 57 were found, and missed by 0.13 eV on average (10% of the gap), and by up to 0.67. DD-r²SCAN's missed by 0.13, HISS's by 0.18 and r²SCAN's by 0.28. Differences within a host missed by 0.14 eV, which is 90% of their mean size, though those over 0.2 eV had the right sign in 93% of pairs. The only three in oxides (Ga₂O₃ and ZnO) were all about 0.4 eV too shallow (34 to 71% of their depth). HSE06's gaps of GaN and AlN are 8% too narrow, and the other hybrids' 5 to 16% too wide. Oxides' gaps may be further off.", "relaxation_energies": "Missed. 20 were too large by 0.17 eV on average (53% of the measured mean), as an offset and not a factor, and the other hybrids' were larger still. In GaN about 0.07 eV of that comes from how the measured ones are defined. Changes within a host were good to 28%, and those over 0.1 eV had the right sign in 96% of pairs. Ten phonon energies were 37% too low, largely as they leave out the ions beyond the cell.", "light": "Missed. All 16 energies were too low, by 0.45 eV on average (17%; DD-r²SCAN's missed by 12% and HISS's by 11%) and by up to 1.3 in ZnO, though changes over 0.2 eV within a host all had the right sign. Ten widths in GaN were within 11% on average, but their order was unreliable.", "cross_sections": "Missed badly. 30 of 44 got a value. The 16 that release under three times their relaxation energy were off by a median factor of 10, and by up to 10⁵. The other 14 were off by a median factor of about 6,000, and by up to 10¹⁰ or more, nearly all too low, as were all 7 at attractive centres.", "barriers": "Missed. The cross-sections' own had a value for only 11, which missed by 0.02 eV on average, or as much as their size. Of the 16 classical barriers on the curves, 8 were under 0.1 eV, and the rest were 0.12 to 2.3 eV. So a high barrier or a small cross-section here doesn't show that the real capture is slow."}, "known_error": "A random sample, of 69 levels of 25 defects, was repeated in HSE06 in a cell about twice as large, at one k-point. In gaps over 2 eV the levels moved by 0.3% of the gap on average, the relaxation energies by 1.5% of their mean and the barriers by 5% of theirs. In narrower gaps those were 1.3%, 7% and 27%, the last mostly in a few cases. Cross-sections typically moved under twofold, but at worst by over 10⁵ (in Ge). By the later, fuller set of those repeats, about one in nine distances between the minima, and one in seven Huang–Rhys factors, moved by 10% or more. Searching 26 crossings in all coordinates changed their barriers by about 20% of their mean, and lowered 5 by over 0.1 eV. In a small cell, VASP's HSE06 repeated 172 sums of the two relaxation energies to 0.3% of their mean in the wider gaps, and to 0.5% in the narrower. In one more it ended in another electronic state, and was 55% higher. A barrier that rests on an extended curve is rough. Searching 61 defects again, with three times the random moves, found a lower state at 7 of their 183 stable charges (4%).", "definitions": "Q is the mass-weighted distance along the straight line from the higher charge's minimum (x = 0) to the lower's (x = 1). A charge's relaxation energy is its energy at the other's structure above its own minimum. Its phonon energy is from the cell's curvature along Q about that minimum, and its Huang–Rhys factor counts the phonons in its relaxation. A barrier on the curves is the least classical energy at which the two states meet, with the carrier at its band's edge. Tunnelling or a crossing off the line can make a real activation energy far lower, and a repulsive centre's field adds to it. Marcus's is (released − λ)²/4λ, for the mean relaxation energy λ, where the two are within twofold. A capture is inverted if it releases more than the final charge's relaxation energy. Light's energies are vertical ones, between the level and that band's edge. They're given where they lie in the gap and both charges keep the carrier on the defect, and don't show that it glows. A width is at half height, for a Gaussian. It takes one vibration along the line for all those in the cell, and so is narrower than they would give wherever soft and stiff ones both take part. A cross-section is for direct capture by many phonons alone, into one final structure, and is the coefficient over √(3kT/m), with the density-of-states mass. It leaves out capture through excited or hydrogen-like states, other vibrations, Auger capture and light, so a real one can be far larger. The carrier is taken to be in its band, though many oxides trap holes by themselves. A host's atom between the sites, with an empty site beside it, has sometimes just swung aside by about 1 Å, with its bonds whole. A small v is a vacancy.", "band_gap_eV": {"HSE06": 5.59, "DD-r²SCAN": 6.65, "HISS": 6.62, "r²SCAN": 4.91}, "level_above_valence_band_eV": {"HSE06": 2.45, "DD-r²SCAN": 3.04, "HISS": 2.98, "r²SCAN": 1.96}, "distance_between_the_minima_u½Å": {"HSE06": 1.28, "DD-r²SCAN": 1.28, "HISS": 1.28, "r²SCAN": 1.18}, "longest_move_of_an_atom_Å": {"HSE06": 0.13, "DD-r²SCAN": 0.13, "HISS": 0.13, "r²SCAN": 0.11}, "part_of_each_relaxation_energy_from_ions_beyond_the_cell_eV": 0.2, "states": [{"charge": -1, "net_spin_μB": 1, "structure_in_HSE06": "One Hf lies 0.38 Å from a 4-fold site of Al, with 5 N at 1.93 to 2.55 Å. A 4-fold site of Al is empty, 2.73 Å from the Hf.", "relaxation_energy_eV": {"HSE06": 0.71, "DD-r²SCAN": 0.84, "HISS": 0.9, "r²SCAN": 0.55}, "phonon_energy_meV": {"HSE06": 54, "DD-r²SCAN": 57, "HISS": 59, "r²SCAN": 48}, "Huang_Rhys_factor": {"HSE06": 11.0, "DD-r²SCAN": 13.0, "HISS": 14.0, "r²SCAN": 9.1}}, {"charge": -2, "net_spin_μB": 0, "structure_in_HSE06": "One Hf lies 0.41 Å from a 4-fold site of Al, with 5 N at 1.92 to 2.50 Å. A 4-fold site of Al is empty, 2.70 Å from the Hf.", "relaxation_energy_eV": {"HSE06": 0.84, "DD-r²SCAN": 0.89, "HISS": 0.93, "r²SCAN": 0.71}, "phonon_energy_meV": {"HSE06": 59, "DD-r²SCAN": 61, "HISS": 63, "r²SCAN": 57}, "Huang_Rhys_factor": {"HSE06": 13.0, "DD-r²SCAN": 13.0, "HISS": 13.0, "r²SCAN": 11.0}}], "electron_capture": {"reaction": "Hf_Al–v_Al(-1) + e⁻ → Hf_Al–v_Al(-2)", "centre": "repulsive", "energy_released_eV": {"HSE06": 3.14, "DD-r²SCAN": 3.61, "HISS": 3.63, "r²SCAN": 2.95}, "Marcus's_barrier_eV": {"HSE06": 1.81, "DD-r²SCAN": 2.18, "HISS": 2.02, "r²SCAN": 2.12}, "emitted_light_eV": {"HSE06": 2.3, "DD-r²SCAN": 2.72, "HISS": 2.7, "r²SCAN": 2.24}, "its_width_at_0_K_eV": {"HSE06": 0.57, "DD-r²SCAN": 0.59, "HISS": 0.61, "r²SCAN": 0.55}, "absorbed_light_that_frees_the_carrier_eV": {"HSE06": 3.85, "DD-r²SCAN": 4.45, "HISS": 4.53, "r²SCAN": 3.5}, "doubts_on_the_cross_section": "In HSE06 the capture releases over three times its relaxation energy, where one vibration gives far too little, and other routes usually take over. The coupling along the line is very weak, as it is where symmetry forbids it, so other vibrations, or a band just past the edge, may carry the capture.", "direct_multiphonon_cross_section_at_300_K_cm²": {"HSE06": "under 1e-24", "DD-r²SCAN": "under 1e-24", "HISS": "under 1e-24", "r²SCAN": "under 1e-24"}, "in_HSE06": {"coupling_eV_per_u½Å": 0.0001, "coupling_taken_at": "Hf_Al–v_Al(-2)", "Sommerfeld_factor_at_300_K": 0.0077}}, "hole_capture": {"reaction": "Hf_Al–v_Al(-2) + h⁺ → Hf_Al–v_Al(-1)", "centre": "attractive", "energy_released_eV": {"HSE06": 2.45, "DD-r²SCAN": 3.04, "HISS": 2.98, "r²SCAN": 1.96}, "barrier_rests_on_an_extended_curve_in": "HSE06, DD-r²SCAN, HISS and r²SCAN", "barrier_on_the_curves_eV": {"HSE06": "1.2 to 1.9, by where the extension begins"}, "Marcus's_barrier_eV": {"HSE06": 0.91, "DD-r²SCAN": 1.36, "HISS": 1.17, "r²SCAN": 0.69}, "emitted_light_eV": {"HSE06": 1.75, "DD-r²SCAN": 2.2, "HISS": 2.08, "r²SCAN": 1.4}, "its_width_at_0_K_eV": {"HSE06": 0.44, "DD-r²SCAN": 0.54, "HISS": 0.59, "r²SCAN": 0.44}, "absorbed_light_that_frees_the_carrier_eV": {"HSE06": 3.3, "DD-r²SCAN": 3.93, "HISS": 3.92, "r²SCAN": 2.67}, "doubts_on_the_cross_section": "An attractive centre often captures much faster through its hydrogen-like states.", "direct_multiphonon_cross_section_at_300_K_cm²": {"DD-r²SCAN": 1.3e-22, "HISS": 6.4e-21, "r²SCAN": 2.9e-19}, "its_range_among_the_hybrids_in_decades": 1.7, "in_HSE06": {"coupling_eV_per_u½Å": 0.069, "coupling_taken_at": "Hf_Al–v_Al(-1)", "Sommerfeld_factor_at_300_K": 32.0}}, "agreement_between_methods": {"the_level_lies": {"in the gap's lower half": "HSE06, DD-r²SCAN, HISS and r²SCAN"}, "the_lower_barrier_on_the_curves_is": {"the hole's": "DD-r²SCAN and HISS", "the electron's": "r²SCAN"}, "the_electron's_capture_is": {"inverted": "HSE06, DD-r²SCAN, HISS and r²SCAN"}, "the_hole's_capture_is": {"inverted": "HSE06, DD-r²SCAN, HISS and r²SCAN"}, "range_of_λ_among_the_hybrids_as_percent_of_its_mean": 17}, "atoms_in_HSE06": {"orbital_that_takes_the_carrier": "By Löwdin's projections at x = 0.5 and one k-point, which can make like atoms differ, it has 70% on N6 (mostly p) and 6% on N5 (mostly p), and 2% on the half of the atoms that is furthest from the defect.", "bonds_and_near_distances_that_change_most_Å_from_-1_to_-2": ["Al1–N6 1.886 → 1.796", "Al3–N6 1.867 → 1.781", "Al2–N6 1.868 → 1.787", "N5–N1 3.325 → 3.394", "N2–Hf1 2.552 → 2.496", "Al1–N8 1.865 → 1.904", "Al2–N9 1.867 → 1.906", "N1–N2 3.357 → 3.395", "N6–N2 3.505 → 3.469"], "shortest_distances_between_a_vacancy's_neighbours_Å": ["N–N 3.33 → 3.39 (3.07 in the perfect crystal)", "N–N 3.36 → 3.39 (3.07 in the perfect crystal)", "N–N 3.38 → 3.39 (3.07 in the perfect crystal)", "N–N 3.46 → 3.49 (3.11 in the perfect crystal)", "N–N 3.50 → 3.47 (3.11 in the perfect crystal)", "N–N 3.49 → 3.49 (3.11 in the perfect crystal)"], "columns": "atom | place at x = 0, in Å from the defect's middle | move to x = 1, in Å | moments at x = 0 and 1, in μB | Bader charges likewise", "nearest_atoms": ["Hf1 | 0.74 0.43 1.06 | 0.00 0.00 -0.03 | 0.00 0.00 | 2.40 2.40", "N1 | -0.94 -0.52 1.05 | 0.02 -0.01 0.07 | 0.01 0.00 | -2.12 -2.13", "N2 | 0.98 0.58 -1.48 | 0.02 0.00 0.02 | 0.01 0.00 | -2.38 -2.38", "N3 | 2.52 -0.56 0.79 | 0.00 -0.01 0.00 | 0.00 0.00 | -2.31 -2.31", "N4 | 0.79 2.47 0.79 | 0.00 0.01 0.00 | 0.00 0.00 | -2.31 -2.31", "N5 | -0.76 -2.41 -1.68 | 0.02 -0.03 0.00 | 0.02 0.00 | -2.40 -2.41", "N6 | -2.52 0.60 -1.72 | 0.05 -0.02 0.04 | 0.72 0.00 | -1.76 -2.41", "N7 | 0.83 0.48 3.27 | 0.01 0.01 0.00 | 0.00 0.00 | -2.35 -2.36", "N8 | -0.72 -0.43 -4.09 | -0.01 0.00 0.01 | 0.01 0.00 | -2.48 -2.48", "Al1 | -2.29 0.46 -3.59 | -0.01 0.01 0.12 | 0.03 0.00 | 2.48 2.48", "Al2 | -3.87 -0.48 -1.02 | 0.06 0.07 -0.04 | 0.03 0.00 | 2.48 2.48", "Al3 | -2.28 2.32 -1.03 | -0.03 -0.07 -0.04 | 0.03 0.00 | 2.48 2.48", "N9 | -3.86 -2.24 -1.64 | 0.00 0.01 0.00 | 0.00 0.00 | -2.49 -2.49"]}, "curves_in_HSE06": {"columns": "x | Q in u½Å | the cell's energy in eV above its own minimum, of Hf_Al–v_Al(-1) | of Hf_Al–v_Al(-2). Brackets mark a point that the curve leaves out, as one charge's electrons are changing their state there or before it, and a dash one that wasn't obtained.", "points": ["-2.19 | -2.81 | 2.587 | 5.771", "-1.59 | -2.03 | 1.390 | 3.934", "-1.03 | -1.32 | 0.594 | 2.494", "-0.49 | -0.63 | 0.139 | 1.395", "0.00 | 0.00 | 0.000 | 0.642", "0.25 | 0.32 | 0.036 | 0.366", "0.50 | 0.64 | 0.142 | 0.165", "0.75 | 0.96 | 0.311 | 0.042", "1.00 | 1.28 | 0.508 | 0.000", "1.46 | 1.87 | (0.846) | 0.146", "1.93 | 2.47 | – | 0.609", "2.39 | 3.07 | – | 1.409", "2.88 | 3.68 | – | 2.610"]}, "host_crystal": {"primitive_cell_Å": ["3.1071 0.0000 0.0000", "-1.5536 2.6908 0.0000", "0.0000 0.0000 4.9789"], "supercell_matrix": [[-4, 0, 0], [1, -2, 2], [2, 5, 0]], "nearest_image_Å": 12.4, "means_over_directions_in_r²SCAN": {"optical_permittivity": 4.24, "static_permittivity": 8.23, "mean_longitudinal_optical_phonon_meV": 113}, "masses_of_one_band_and_valley_in_HSE06": {"electron": {"density_of_states": 0.3, "harmonic_mean": 0.3}, "hole": {"density_of_states": 1.6, "harmonic_mean": 0.64}}}, "run_times": ["HSE06 relaxation and search for lower electronic states in our DFT code, 3 runs (159 atoms): 16 to 31 s each on one H100.", "HSE06 in our DFT code: both charges' relaxations, the points of both curves, and the searches for lower electronic states (159 atoms): 129 s on one H100.", "HSE06 relaxation of the perfect supercell, and band edges in the primitive cell, in our DFT code (160 atoms): 16 s on one H200.", "HSE06 electron–phonon couplings with the band edges in our DFT code (159 atoms): 94 s on one H100.", "DD-r²SCAN in our DFT code: both charges' relaxations, the points of both curves, and the searches for lower electronic states (159 atoms): 149 s on one H100.", "DD-r²SCAN relaxation of the perfect supercell, and band edges in the primitive cell, in our DFT code (160 atoms): 17 s on one H200.", "HISS in our DFT code: both charges' relaxations, the points of both curves, and the searches for lower electronic states (159 atoms): 181 s on one H100.", "HISS relaxation of the perfect supercell, and band edges in the primitive cell, in our DFT code (160 atoms): 34 s on one H200.", "r²SCAN in our DFT code: both charges' relaxations, the points of both curves, and the searches for lower electronic states (159 atoms): 598 s on 32 vCPUs (AMD EPYC 9755).", "r²SCAN relaxation of the perfect supercell, and band edges in the primitive cell, in our DFT code (160 atoms): 12 s on one H200."]}